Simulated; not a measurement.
{"formula": "LaCu2CmO4", "space_group": "P-3m1", "property": "effective masses", "method": {"name": "r²SCAN without spin–orbit coupling or phonons, as the bare bands' conductivity masses, averaged over each edge's carriers at 300 K", "program": "The DFT code and BoltzTraP2 26.3.1"}, "notes": ["A carrier's mass is the harmonic mean over directions.", "The distance to the next band is the least at one k-point, among the states within 0.1 eV of the edge.", "The masses are averaged over magnetic domains.", "The moments are held in their order, which a real crystal may have lost at 300 K. Another order, even of nearly the same energy, can halve or double a heavy mass.", "The magnetic cell is 4 times as large as the crystal's primitive cell. That folds the bands, so the next band can be the same one, brought from another wavevector.", "In reality an actinide's 5f bands are much changed by spin–orbit coupling and by correlation, which are left out, so the figures for any edge that is made of them are only a rough guide.", "The remaining notes are on the crystal's structure and ground state.", "Nearly all the compounds of Cm from which the hull is built are copies of like elements' compounds, so a missing competing phase is likelier than usual.", "r²SCAN binds monovalent Cu in oxides too weakly against divalent Cu and the metal, by about 0.1 eV for each Cu atom in our test against measurement. So it makes Cu₂O unstable against CuO and Cu, though the real one is stable.", "A non-collinear magnetic order, of which none was calculated, may be lower.", "The gap in r²SCAN is typically 20 to 30% too narrow, by our tests.", "With spin–orbit coupling a gap in r²SCAN is usually too narrow, so it needn't be nearer the real one than the gap without.", "r²SCAN can choose the wrong magnetic order, or give one to a crystal that really has none."], "caution": "Some of these results are doubtful; see the notes after them.", "values": {"electron_mass_mₑ": 1.2, "electron_masses_by_direction_mₑ": {"in the ab plane": 1.1, "along c": 1.7}, "electron_density_of_states_mass_mₑ": 2.4, "effective_density_of_conduction_states_at_300_K_per_cm3": 9.5e+19, "distance_to_the_next_conduction_band_of_its_spin_eV": 0.0, "hole_mass_mₑ": 17, "hole_masses_by_direction_mₑ": {"in the ab plane": 13, "along c": 42}, "hole_density_of_states_mass_mₑ": 11, "effective_density_of_valence_states_at_300_K_per_cm3": 9.6e+20, "distance_to_the_next_valence_band_of_its_spin_eV": 0.0}, "structure": {"cell": {"a": 3.78, "c": 11.299}, "sites": [["La", "1a", 0, 0, 0], ["Cu", "2d", "1/3", "2/3", 0.2529], ["Cm", "1b", 0, 0, 0.5], ["O", "2d", "1/3", "2/3", 0.0938], ["O", "2d", "1/3", "2/3", 0.4119]], "relaxed_in": "r²SCAN", "starting_structure": "a guess, made by putting other elements into another crystal's structure, with its cell estimated from like compounds, by learned potentials and a fit to DFT's volumes"}, "ground_state": {"method": "r²SCAN", "program": "dft", "energy_above_hull_meV_per_atom": 39, "magnetic_order": "antiferromagnetic"}, "notes_on_the_results": {"notes": ["The remaining notes are on the crystal's structure and ground state.", "The ground state's band edges weren't searched for again with spin–orbit coupling, so its gap with that may be too wide."], "on_the_method": {"known_error": "We have no test on magnets or on bands as narrow as its holes', whose masses depend strongly on the functional, and whose real carriers often hop as small polarons."}}, "run_times": {"this_property": ["r²SCAN single point with band energies, 11 runs (32 atoms, 144 k-points, spin-polarised): from 95 s (bands at 33 k-points) to 8.9 min (bands at 160 k-points) on 16 vCPUs, summing to 54 min.", "BoltzTraP2, band interpolation and Boltzmann transport (32 atoms, 40 bands, 552 irreducible k-points): 31 s on 4 vCPUs (AMD EPYC).", "Together these used 14 vCPU-hours."]}}